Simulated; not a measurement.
{"formula": "RbNpSn2Br8", "space_group": "P2/m", "property": "orbital make-up of the electronic states", "method": {"name": "r²SCAN+U (U = 1 eV on Np), with Löwdin's projections of the states", "program": "dft", "known_error": "We haven't tested it with a U on an f shell, and without a U another choice of orbitals often changes a share by 10 to 60% of itself, and typically moves a centre by 0.1 eV, or by 0.3 for an early metal's d and 0.7 for a metal's p."}, "notes": ["The DFT code projects the states on free atoms' orbitals, made orthogonal by Löwdin's method, and our own script averages over energy, so counts and shares are approximate.", "A shell's centre is the mean energy of the middle 80% of its filled states, over all its element's atoms, and its marks are the means around their 10% and 90% points. Its count includes its share of the bonds, so a formally empty shell has one too.", "Energies are from the valence-band top, and states are counted down to −12 eV, or −17 for Rb 4p, Np 6d, Sn 5s, Sn 5p and Br 4p. A shell may have gaps between its marks, so its centre is a mean and needn't be a level. Weight in a distant band can pull a mark far out, and the centre too.", "The U lowers the filled states of the shell that it acts on and raises the empty ones, so these figures depend on its size.", "In reality the 5f states of Np are much changed by spin–orbit coupling and by correlation, which are left out, so their figures are only a rough guide.", "The shares of the highest filled and the lowest empty state are means over any states that are degenerate with them. Those within 0.3 eV can differ, since a flatter band nearby can outweigh that state.", "The rest of the states lies in shells that aren't named, such as most elements' outer s, or in no orbital, as between the atoms. Most metals' empty p shells aren't projected on, so their neighbours' counts and shares take in part of that weight.", "The d shell of Np is wide enough to take in part of the neighbours' states, so its weight in the filled states can be too high.", "These states are calculated without spin–orbit coupling, which would split Br 4p, Rb 4p and Sn 5p.", "The remaining notes are on the crystal's structure and ground state.", "The ground state's moments on neptunium are the spins alone, without the orbital moments that spin–orbit coupling brings. The real moments on neptunium, and their order, may be quite different, or they may vanish.", "With spin–orbit coupling a gap in r²SCAN+U is usually too narrow, so it needn't be nearer the real one than the gap without.", "r²SCAN+U can choose the wrong magnetic order, or give one to a crystal that really has none."], "caution": "The crystal's structure or ground state is in some doubt; see the notes after the results.", "values": {"filled_shells": {"Rb 4p": {"electrons_per_atom": 6.0, "centre_eV": -10.21, "lower_mark_eV": -10.3, "upper_mark_eV": -10.2}, "Np 6d": {"electrons_per_atom": 1.7, "centre_eV": null, "lower_mark_eV": null, "upper_mark_eV": -1.9}, "Np 5f": {"electrons_per_atom": 4.2, "centre_eV": -0.5, "lower_mark_eV": -1.9, "upper_mark_eV": -0.2}, "Sn 5s": {"electrons_per_atom": 2.0, "centre_eV": -5.45, "lower_mark_eV": -7.2, "upper_mark_eV": -0.8}, "Sn 5p": {"electrons_per_atom": 1.4, "centre_eV": null, "lower_mark_eV": null, "upper_mark_eV": -2.5}, "Br 4p": {"electrons_per_atom": 5.4, "centre_eV": -2.45, "lower_mark_eV": -3.8, "upper_mark_eV": -1.4}}, "shares_within_0.3_eV_of_the_valence_band_top_percent": {"Np 5f": 75, "Br 4p": 20, "Sn 5s": 3, "Sn 5p": 1, "the rest": 1}, "shares_within_0.3_eV_of_the_conduction_band_bottom_percent": {"Sn 5p": 73, "Br 4p": 8, "Np 5f": 5, "Np 6d": 4, "the rest": 10}, "shares_of_the_highest_filled_state_percent": {"Np 5f": 56, "Br 4p": 34, "Sn 5s": 10, "the rest": 1}, "shares_of_the_lowest_empty_state_percent": {"Sn 5p": 79, "Br 4p": 5, "Np 6d": 3, "the rest": 13}, "other_spins_edge_below_the_valence_band_top_eV": 0.51, "other_spins_edge_above_the_conduction_band_bottom_eV": 0.03, "top_and_bottom_have_opposite_spins": false}, "structure": {"cell": {"a": 6.952, "b": 9.177, "c": 7.174, "beta": 91.19}, "sites": [["Rb", "1a", 0, 0, 0], ["Np", "1b", 0, 0.5, 0], ["Sn", "2l", 0.5, 0.246, 0.5], ["Br", "2m", 0.2704, 0, 0.6174], ["Br", "2n", 0.2406, 0.5, 0.6686], ["Br", "4o", 0.2584, 0.2797, 0.1538]], "relaxed_in": "r²SCAN+U (U = 1 eV on Np)", "starting_structure": "a calculated one from the Alexandria database"}, "ground_state": {"method": "r²SCAN+U", "program": "dft", "energy_above_hull_meV_per_atom": 68, "magnetic_order": "ferromagnetic", "kind_of_order_is_decided_in_this_method": false}, "notes_on_the_results": {"notes": ["Part of Np 6d lies far down, among the s bands, which pull its lower mark down to −14.7 eV, and can pull its centre too, which comes out at −4.46 eV, so neither is given as a value.", "Part of Sn 5p lies far down, among the s bands, which pull its lower mark down to −13.8 eV, and can pull its centre too, which comes out at −4.38 eV, so neither is given as a value.", "The highest energy at which Rb 4p holds most of the states is −10.17 eV, and the next band begins 3.20 eV above that.", "The remaining notes are on the crystal's structure and ground state.", "The magnetic order is undecided, since the lowest states are too close to rank with confidence.", "The gap depends on the order: in r²SCAN+U and on the same k-points, another state, with opposed spins and no net moment, has a gap that is 0.13 eV wider.", "The electrons with a U may settle in several states, and this is the lowest that a search found in this cell."]}, "run_times": {"this_property": ["r²SCAN+U single point with density of states (12 atoms, 48 k-points, 384-point k-mesh for the density of states, spin-polarised): 1.9 min on 16 vCPUs (Intel Xeon)."]}}